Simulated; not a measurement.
{"formula": "RbCeAgS3", "space_group": "Cmcm", "property": "refractive index and optical absorption", "method": {"name": "r²SCAN+rVV10 by independent particles, moved to HSE06's gap, without excitons, local fields, phonons or spin–orbit coupling", "program": "dft", "known_error": "In our tests on 54 crystals with direct gaps over 1.2 eV, it missed the refractive index measured below the gap by 3% on average, while Abbe numbers were about a quarter too high, and absorption near the edge was often only half the measured."}, "notes": ["r²SCAN+rVV10 misplaces the f levels of Ce, so the transitions from or to them are unreliable.", "The onsets share the error of HSE06's gap. In our three tests on gaps that end in an empty f level, HSE06 without spin–orbit coupling lay 0 to 1.1 eV above the measured optical gap.", "Coordinates of k are in the reciprocal axes of the conventional cell.", "The remaining notes are on the crystal's structure and ground state.", "r²SCAN leaves the 4f electron of trivalent Ce at the Fermi level, which can make an insulator a metal. A partly filled 4f shell has several states in r²SCAN, and a calculation can end in one that is up to 0.1 eV per atom above the lowest.", "r²SCAN+rVV10 puts Cu's and Ag's filled d levels too high, so such a compound's gap is typically 0.6 to 1.1 eV too narrow, and can close."], "caution": "Some of these results are doubtful; see the notes after them.", "values": {"refractive_index_at_long_wavelengths": 2.47, "electronic_permittivity": 6.08, "refractive_index_at_589_nm": 3.02, "refractive_index_at_589_nm_by_polarisation": {"along a": 3.13, "along b": 2.45, "along c": 3.41}, "birefringence_at_long_wavelengths": 0.345, "birefringence_at_589_nm": 0.964, "abbe_number": null, "onset_of_direct_absorption_at_1_per_μm_eV": 2.11, "onset_above_band_gap_eV": 0.22, "onset_of_direct_absorption_at_10_per_μm_eV": 2.3, "direct_absorption_at_589_nm_per_μm": 0.89, "efficiency_of_an_ideal_solar_cell_0.5_μm_thick_by_direct_absorption_percent": 17.9}, "structure": {"cell": {"a": 4.137, "b": 14.254, "c": 10.54}, "sites": [["Rb", "4c", 0, 0.2585, 0.25], ["Ag", "4c", 0, 0.5432, 0.25], ["Ce", "4a", 0, 0, 0], ["S", "4c", 0, 0.9394, 0.25], ["S", "8f", 0, 0.376, 0.5421]], "relaxed_in": "r²SCAN+rVV10", "starting_structure": "a calculated one, made by putting other elements into a structure from the Materials Project or the Crystallography Open Database and relaxing it with the learned potential PET-OMat"}, "ground_state": {"method": "r²SCAN+rVV10", "program": "dft", "energy_above_hull_meV_per_atom": 0, "magnetic_order": "none"}, "notes_on_the_results": {"notes": ["Every transition is moved up by 1.02 eV, which makes the least direct gap 2.08 eV, as in HSE06. The band gap in HSE06 is 1.89 eV, and without phonons nothing is absorbed between the two.", "The transition across r²SCAN+rVV10's least direct gap, at a point near k = (0, 1, 0.12), is weak: its Kane energy 2|p|²/m is 0.07 eV, as a mean over polarisations (0.00 along a, 0.01 along b and 0.22 along c). That is summed over the 2 transitions within about 0.03 eV of the lowest. The first transition at that point whose mean Kane energy is 1 eV or more lies 2.98 eV higher.", "Some polarisation reaches 1 per μm at 2.09 eV, and at 2.26 eV all of them do, a spread of 0.17 eV. By axis, it is first reached at 2.19 eV along a, 2.26 eV along b and 2.09 eV along c.", "Up to 9 eV, the mean ε₂, smoothed by 0.1 eV, has 5 peaks, of which the lowest in energy and the most prominent are 4.8 at 2.8 eV, 4.3 at 3.5 eV, 5.5 at 5.5 eV and 5.3 at 7.8 eV.", "Light of 589 nm lies above the direct gap, so the index there is the real part of a complex one, which we haven't tested and which can change fast with the wavelength. The mean index rises by 0.0683 from 656 to 486 nm, for an Abbe number of 29.7, which doesn't count, since the crystal absorbs at or near those wavelengths.", "Sunlight (AM1.5G) offers 17.2 mA/cm² above the band gap of 1.89 eV, of which a film 500 nm thick on a mirror, with no reflection at its front, absorbs 12.3 by direct transitions. With only the radiative loss of a perfect absorber with that gap, a film's efficiency would be 17.9%.", "Spin–orbit coupling, which is left out, narrows the least direct gap by 0.15 eV, and may move the onsets by as much. The absorption at 589 nm could then be much stronger.", "The remaining notes are on the crystal's structure and ground state.", "Its Ce comes out tetravalent, with no moment, which is doubtful in a compound without N, O, F or Cl: in our tests Ce was trivalent in all 30 such compounds that had a gap and a measured structure, though most of their formulas ask for that. So the real crystal, if it exists, may have moments on Ce, and then a narrower gap or none, whatever the method's usual error."]}, "run_times": {"this_property": ["HSE06 single point with band energies (12 atoms, 81 k-points, bands at 8 k-points): 2.9 min on 16 vCPUs (AMD EPYC).", "r²SCAN+rVV10 single point with independent-particle optics (12 atoms, 81 k-points, 139 bands, k·p interpolation between the k-points): 53 s on 4 vCPUs (AMD EPYC).", "r²SCAN+rVV10 single point with independent-particle optics (12 atoms, 81 k-points, 1 k-point for the optics, 43 empty bands): 31 s on 4 vCPUs (AMD EPYC).", "Together these used 51 vCPU-minutes."]}}